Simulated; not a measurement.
{"formula": "CoIrZn", "space_group": "I4mm", "property": "band gap", "method": {"name": "HSE06, without phonons or spin–orbit coupling", "program": "dft", "known_error": "In our tests HSE06 closed several narrow gaps, of up to 0.3 eV, and an optical one of 0.75 eV. A zero can also be false where the real crystal has a lower symmetry."}, "notes": ["The remaining notes are on the crystal's structure and ground state.", "r²SCAN puts the magnetic metals Cr, Fe and Co too low in energy beside many of their compounds, so one that has been made can seem unstable, most of all where that element is among its competing phases.", "r²SCAN can give a metal moments that are too large, or that the real one lacks, and can choose the wrong order."], "structure": {"cell": {"a": 2.834, "c": 9.575}, "sites": [["Co", "2a", 0, 0, 0], ["Ir", "2a", 0, 0, 0.3392], ["Zn", "2a", 0, 0, 0.6614]], "relaxed_in": "r²SCAN", "starting_structure": "a calculated one from the Alexandria database"}, "values": {"band_gap_eV": 0.0}, "ground_state": {"method": "r²SCAN", "program": "dft", "energy_above_hull_meV_per_atom": 101, "band_gap_eV": 0.0, "band_gap_with_spin_orbit_eV": 0.0, "magnetic_order": "ferromagnetic"}, "notes_on_the_results": {"notes": ["Neither spin has a gap at the Fermi level in HSE06."]}, "run_times": {"this_property": ["HSE06 single point with band energies (3 atoms, 512 k-points, bands at 4 k-points, spin-polarised): 28 s on 16 vCPUs (AMD EPYC).", "HSE06 single point (3 atoms, 512 k-points, spin-polarised): 19 s on 16 vCPUs (AMD EPYC).", "Together these used 13 vCPU-minutes."]}}